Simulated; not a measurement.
{"title": "Next cycle's ligand exchange, on α-cristobalite SiO₂(101) with 4.9 single silanols per nm²: first TaCl₅ binds at O–H and loses Cl as HCl; then H₂O replaces the grafted group's Cl with OH, releasing HCl (four times); and in this step SiCl₄ binds at the grafted group's O–H and loses Cl as HCl", "sort": "next cycle's ligand exchange", "process": "Steps of this sort occur in a precursor's half-cycle of atomic layer deposition. These molecules and this surface are one of many combinations that were calculated for comparison, and need not be a working process.", "equation": "Ta–O–H* + SiCl₄ → Ta–O–SiCl₃* + HCl", "notation": "A star marks what is bound to the surface. The atoms before a grafted atom count the surface's hydrogens that its ligands have taken, and it may be bonded to more.", "surface": "α-cristobalite SiO₂(101) with 4.9 single silanols per nm², carrying the product of O–H* + TaCl₅ → O–TaCl₄* + HCl, and then of O–TaCl₄* + H₂O → O–TaCl₃(OH)* + HCl, and then of O–TaCl₃(OH)* + H₂O → O–TaCl₂(OH)₂* + HCl, and then of O–TaCl₂(OH)₂* + H₂O → O–TaCl(OH)₃* + HCl, and then of O–TaCl(OH)₃* + H₂O → O–Ta(OH)₄* + HCl. Its Ta atom is bonded to one O and one OH of the face's own", "molecules": ["TaCl₅, tantalum pentachloride", "H₂O, water", "SiCl₄, silicon tetrachloride", "HCl, hydrogen chloride"], "series": [{"series": "on α-cristobalite SiO₂(101) with 4.9 single silanols per nm²: first TaCl₅ binds at O–H and loses Cl as HCl; then H₂O replaces the grafted group's Cl with OH, releasing HCl (four times); and in this step MCl₄ binds at the grafted group's O–H and loses Cl as HCl", "what_changes": "the central atom M", "here": "Si"}, {"series": "on α-cristobalite SiO₂(101) with 4.9 single silanols per nm², at a grafted M–OH: SiCl₄ binds at O–H and loses Cl as HCl", "what_changes": "the hydroxide or amide that is grafted beneath", "here": "Ta(OH)₄"}], "method": {"slab": "The slab was cut from the bulk crystal, with two sheets of tetrahedra. Its lowest layers are held at the bulk's places, and their cut bonds are capped with H. Its top was annealed with the learned potential PET-MAD-S 1.6, and r²SCAN+rVV10 then chose among several forms. The cell has r²SCAN+rVV10's own lattice constants. For this record DFT relaxed all but the 40 held atoms of the slab's 120 (TaSi₃₂H₁₉O₆₈), in a periodic cell of 12.86 by 12.86 Å at 99° (1.63 nm²) that is 27.5 Å high. Any DFT that went into making the slab beforehand, as for its lattice constants, was done in our DFT code, another plane-wave PAW code.", "dft": "Plane-wave PAW DFT in VASP 6.6.1, with a cutoff of 500 eV, the Γ point alone, Gaussian smearing of 0.01 eV and a dipole correction. Each gas is one molecule in a box, at the same cutoff. The PAW datasets are VASP's Cl_h, H_GW, O_GW_new, Si and Ta_sv_GW, whose projectors are applied in real space on slabs. Structures were converged on r²SCAN+rVV10's own forces, to 0.03 eV/Å unless a doubt says otherwise, by our optimiser, in which a learned potential only chooses the next point. Each energy is then a single point from a fresh start, with its total moment held at a whole number. Where a closed shell on a slab had orbitals that polarise easily, or a narrow gap, a start with opposed moments was tried too, and a triplet if that won, if the gap was narrow or, in r²SCAN+rVV10, if one atom had filled and empty levels close together. A molecule with a small gap was tried at other total moments. Other methods began from r²SCAN+rVV10's moments, and on a slab kept an open shell's total. The lowest state is given, and that search can miss a lower one. The values in HSE06-D3(BJ), rev-vdW-DF2 and RPBE are such single points on r²SCAN+rVV10's structures, and not those methods' own minima or saddles. RPBE has no dispersion term, so can put a state that dispersion binds, as it does a large adsorbed molecule, far too high. Short launches in RPBE start each run, seed its spins, and print the charges of r²SCAN+rVV10's orbitals, which they then hold still. Their energies and forces, of which VASP can warn, aren't used.", "search": "Paths were searched with the potential PET-MAD (PET-MAD-S 1.6, learned from r²SCAN without spin), with D3(BJ) added. From 12 choices of reacting atoms it relaxed 223 poses with the bonds half made, tried to climb from 32 of them to saddles, and drove the bonds from 20 other starts, and found 18 paths, repeats included. The choices were of these sorts: at an OH bonded to one Ta, with that group's own hydrogen; at an OH bonded to one Ta, whose proton is passed on by an OH bonded to one Si; at an OH bonded to one Ta, whose proton is passed on by an OH bonded to one Ta; at an OH bonded to one Ta, whose proton is passed on by an OH bonded to one Si and one Ta. A second learned potential made 176 further searches for saddles and relaxed 200 poses of the adsorbed gas. The path that is given began as the second potential's proposal. 10 of the lowest paths were then tried in DFT. The record gives one that runs downhill from the gas if there is one, and otherwise the lowest, preferring those without side reactions. Each saddle has a negative curvature in DFT, and was followed down on both sides. A lower path, or another reaction altogether, may exist. Any barrier between the gas and the path's start wasn't searched for in DFT.", "zero_point_terms": "They are harmonic, from the vibrations of 8 atoms at and around the reacting bonds, with all the others held. Each is for r²SCAN+rVV10's own states, and needn't suit a method whose value is between others. DFT's are from central differences of 0.03 Å, which soften the turning of an X–H, so that a free H₂'s or HF's reads up to about 200i cm⁻¹. "}, "known_errors": ["This sort of step missed our check against measurements. Against 4 measured apparent activation energies, of silanes with silica's OH and of water with Al–CH₃, with zero-point terms added, r²SCAN+rVV10 was off by 0.27 eV on average (31% of their mean size), and too low in 2. On the same structures the error was 0.26 eV (30%) in HSE06-D3(BJ), 0.28 eV (33%) in rev-vdW-DF2, 0.48 eV (56%) in RPBE. Of 5 differences over 0.3 eV between those cases, r²SCAN+rVV10 had the right sign in 3, and was off by 0.45 eV (55%) on average. One reference was measured in supercritical CO₂, and one is our slope through two measured rates. No barrier of a metal precursor, or on a nitride, was checked. As a rough test of energies, one molecule's ligand exchanges in r²SCAN+rVV10 released this share of a whole cycle's measured heat, which includes the film's condensation: 72% for Al₂O₃. These checks, and any counts of repeated searches, are from calculations in our DFT code, another code. On our DFT code's structures for 81 cases, VASP's barriers and energies differed from that code's by a mean 0.016 eV in r²SCAN+rVV10 (1.4% of their mean size), by 0.009 eV or less in HSE06-D3(BJ) and RPBE (under 1%), and by 0.031 eV in rev-vdW-DF2 (3%). In the 38 quickest of 64 cases that were repeated whole, r²SCAN+rVV10's values differed by a median 0.013 eV (1%). But three of those searches ended with another path or site, and had values up to fourfold, or 1.5 eV, apart.", "In 97 random steps of this kind, searched with one potential, a second search with twice the tries found a path more than 0.1 eV lower, or one with no barrier, in 16, where barriers averaged 0.9 eV. Three slower ones hadn't ended, and neither search can find a mechanism that wasn't among its routes.", "In our DFT code, a finer k-mesh moved barriers and reaction energies by under 0.01 eV on average (under 1%), and by 0.17 eV at most.", "Energies are electronic ones, extrapolated to no smearing, with no zero-point, thermal or entropy terms and no spin–orbit coupling. They hold for this slab and coverage, and the slab's size wasn't varied for this case."], "reacting_bonds": {"site_and_mechanism": "at an OH bonded to one Ta, with that group's own hydrogen", "bonds_to_form": ["H116–Cl122", "Si121–O114"], "bonds_to_break": ["O114–H116", "Si121–Cl122"]}, "outcome": "Three saddles were found on the path. The path's largest rise is from intermediate 4 to the products apart.", "values": [{"quantity": "barrier", "definition": "The energy of saddle 1 less that of the adsorbed complex. It's the path's largest rise from a minimum to a later saddle. The path itself starts 0.09 eV above the latter, and no barrier between those two was calculated. In rev-vdW-DF2, another of the path's saddles or minima gives a larger value, which is the one given.", "eV": {"r²SCAN+rVV10": 0.58, "HSE06-D3(BJ)": 0.6, "rev-vdW-DF2": 0.54, "RPBE": 0.49}, "agreement": "The slab's 3 methods with dispersion span 0.06 eV, or 10% of r²SCAN+rVV10's value.", "zero_point_term_to_add_eV": {"r²SCAN+rVV10": -0.01}}, {"quantity": "saddle's energy from the gas", "definition": "The energy of saddle 1 less that of the reactants apart. It's negative where the saddle lies below the gas's level.", "eV": {"r²SCAN+rVV10": -0.03, "HSE06-D3(BJ)": -0.05, "rev-vdW-DF2": 0.02, "RPBE": 1.13}, "agreement": "The slab's 3 methods with dispersion lie on both sides of zero, and span 0.07 eV.", "zero_point_term_to_add_eV": {"r²SCAN+rVV10": 0.01}}, {"quantity": "reverse barrier, out of an earlier well", "definition": "The energy of saddle 1 less that of intermediate 4. It's the largest such rise on the way back from the path's end. Intermediate 4 comes before the step's own change is complete, and from the path's end back to it the largest rise is only 0.01 eV in r²SCAN+rVV10.", "eV": {"r²SCAN+rVV10": 1.31, "HSE06-D3(BJ)": 1.3, "rev-vdW-DF2": 1.21, "RPBE": 1.09}, "agreement": "The slab's 3 methods with dispersion span 0.10 eV, or 8% of r²SCAN+rVV10's value.", "zero_point_term_to_add_eV": {"r²SCAN+rVV10": -0.02}}, {"quantity": "largest rise", "definition": "Each method's own largest rise from one state to a later one, between the reactants and the products, among the states that it calculated. In r²SCAN+rVV10 it's from intermediate 4 to the products apart.", "eV": {"r²SCAN+rVV10": 0.89, "HSE06-D3(BJ)": 0.87, "rev-vdW-DF2": 0.84, "RPBE": 1.13}, "agreement": "The slab's 3 methods with dispersion span 0.05 eV, or 6% of r²SCAN+rVV10's value.", "zero_point_term_to_add_eV": {"r²SCAN+rVV10": -0.14}}, {"quantity": "adsorption energy", "definition": "The energy of the adsorbed complex less that of the reactants apart. It's negative where the gas binds, before it reacts. Only places near the reacting sites were searched.", "eV": {"r²SCAN+rVV10": -0.61, "HSE06-D3(BJ)": -0.65, "rev-vdW-DF2": -0.5, "RPBE": 0.64}, "agreement": "The slab's 3 methods with dispersion agree on the sign, and span 0.15 eV, or 25% of r²SCAN+rVV10's value. RPBE, without dispersion, has the opposite sign to r²SCAN+rVV10.", "zero_point_term_to_add_eV": {"r²SCAN+rVV10": 0.02}}, {"quantity": "reaction energy", "definition": "The energy of the products apart less that of the reactants apart. It's negative where the step releases energy. The surface after was relaxed from this path's end, and may not be in its lowest form.", "eV": {"r²SCAN+rVV10": -0.45, "HSE06-D3(BJ)": -0.49, "rev-vdW-DF2": -0.35, "RPBE": 0.24}, "agreement": "The slab's 3 methods with dispersion agree on the sign, and span 0.14 eV, or 31% of r²SCAN+rVV10's value. RPBE, without dispersion, has the opposite sign to r²SCAN+rVV10.", "zero_point_term_to_add_eV": {"r²SCAN+rVV10": -0.11}}, {"quantity": "reaction energy to the lowest product found", "definition": "The same equation's energy, to the lowest product of a separate search over sites and conformers, which a learned potential proposed and DFT relaxed. No path to that product was calculated. This case's series take this value. Its route or site, before it relaxed: at an OH bonded to one Ta, with that group's own hydrogen. In it O117 is bonded to Si121 and Ta110; Si121 is bonded to O117, Cl125, Cl124 and Cl122.", "eV": {"r²SCAN+rVV10": -0.7, "HSE06-D3(BJ)": -0.75, "rev-vdW-DF2": -0.62, "RPBE": -0.02}, "agreement": "The slab's 3 methods with dispersion agree on the sign, and span 0.13 eV, or 19% of r²SCAN+rVV10's value."}, {"quantity": "reaction energy before anything leaves", "definition": "The energy of the path's end less that of the reactants apart.", "eV": {"r²SCAN+rVV10": -0.8, "HSE06-D3(BJ)": -0.8, "rev-vdW-DF2": -0.66, "RPBE": 0.35}, "agreement": "The slab's 3 methods with dispersion agree on the sign, and span 0.14 eV, or 18% of r²SCAN+rVV10's value. RPBE, without dispersion, has the opposite sign to r²SCAN+rVV10.", "zero_point_term_to_add_eV": {"r²SCAN+rVV10": -0.06}}, {"quantity": "desorption energy of what leaves", "definition": "The energy of the products apart less that of the path's end. It includes the surface's relaxation afterwards, and no barrier to it was searched for.", "eV": {"r²SCAN+rVV10": 0.35, "HSE06-D3(BJ)": 0.31, "rev-vdW-DF2": 0.31, "RPBE": -0.11}, "agreement": "The slab's 3 methods with dispersion agree on the sign, and span 0.04 eV, or 11% of r²SCAN+rVV10's value. RPBE, without dispersion, has the opposite sign to r²SCAN+rVV10.", "zero_point_term_to_add_eV": {"r²SCAN+rVV10": -0.05}}], "rate_constants": {"about": "log₁₀ of rates in s⁻¹ over one saddle at one site, by harmonic transition-state theory. Each takes its method's energies, and r²SCAN+rVV10's quantum vibrations of the atoms that the zero-point terms cover, with those under 50 cm⁻¹ raised to that. The spread is that of the methods with dispersion. It isn't the whole error, since tunnelling, other paths, anharmonic motion and the other atoms' entropy are left out. None is given where a barrier is too low for the theory, or from a molecule that the method binds by under 3kT. They haven't been checked against measurements, and aren't rates of growth or etching.", "tables": [{"of": "From the gas over saddle 1. It's for a free site and an ideal gas at 1 Torr, and holds while adsorbed molecules mostly desorb again. None is given where they would mostly fill the site.", "rates": [{"celsius": 100, "log10_per_second": {"r²SCAN+rVV10": 0.5, "HSE06-D3(BJ)": 0.9, "rev-vdW-DF2": -0.2, "RPBE": -15.1}, "spread_in_decades": 1.1}, {"celsius": 200, "log10_per_second": {"r²SCAN+rVV10": 0.6, "HSE06-D3(BJ)": 0.9, "rev-vdW-DF2": 0.1, "RPBE": -11.7}, "spread_in_decades": 0.8}, {"celsius": 300, "log10_per_second": {"r²SCAN+rVV10": 0.8, "HSE06-D3(BJ)": 1.0, "rev-vdW-DF2": 0.3, "RPBE": -9.4}, "spread_in_decades": 0.7}, {"celsius": 400, "log10_per_second": {"r²SCAN+rVV10": 0.9, "HSE06-D3(BJ)": 1.0, "rev-vdW-DF2": 0.5, "RPBE": -7.8}, "spread_in_decades": 0.5}]}, {"of": "From the adsorbed complex over saddle 1. The molecule can desorb instead, so this doesn't rank gases by how readily they react. Another stretch of the step rises by more than this barrier, so the whole step can be slower. ", "rates": [{"celsius": 100, "log10_per_second": {"r²SCAN+rVV10": 5.6, "HSE06-D3(BJ)": 5.4, "rev-vdW-DF2": 6.3, "RPBE": null}, "spread_in_decades": 0.9}, {"celsius": 200, "log10_per_second": {"r²SCAN+rVV10": 7.3, "HSE06-D3(BJ)": 7.1, "rev-vdW-DF2": 7.9, "RPBE": null}, "spread_in_decades": 0.8}, {"celsius": 300, "log10_per_second": {"r²SCAN+rVV10": 8.4, "HSE06-D3(BJ)": 8.3, "rev-vdW-DF2": 8.9, "RPBE": null}, "spread_in_decades": 0.6}, {"celsius": 400, "log10_per_second": {"r²SCAN+rVV10": 9.2, "HSE06-D3(BJ)": 9.1, "rev-vdW-DF2": 9.6, "RPBE": null}, "spread_in_decades": 0.5}]}, {"of": "Backwards from intermediate 4 over saddle 1.", "rates": [{"celsius": 100, "log10_per_second": {"r²SCAN+rVV10": -4.8, "HSE06-D3(BJ)": -4.7, "rev-vdW-DF2": -3.5, "RPBE": null}, "spread_in_decades": 1.3}, {"celsius": 200, "log10_per_second": {"r²SCAN+rVV10": -1.0, "HSE06-D3(BJ)": -1.0, "rev-vdW-DF2": 0.0, "RPBE": null}, "spread_in_decades": 1.0}, {"celsius": 300, "log10_per_second": {"r²SCAN+rVV10": 1.4, "HSE06-D3(BJ)": 1.5, "rev-vdW-DF2": 2.3, "RPBE": null}, "spread_in_decades": 0.9}, {"celsius": 400, "log10_per_second": {"r²SCAN+rVV10": 3.2, "HSE06-D3(BJ)": 3.2, "rev-vdW-DF2": 3.9, "RPBE": null}, "spread_in_decades": 0.7}]}]}, "notes": ["Where two minima follow each other on the path, the saddle between them wasn't located. They can differ in conformation or in bonding.", "HSE06-D3(BJ)'s exact exchange is on VASP's coarser grid (PRECFOCK = Fast). "], "states": {"about": "All of these are r²SCAN+rVV10's, unless a key names another method. An atom's number is its place in the cell, and a bonded neighbour is any atom within about 1.3 times the sum of the covalent radii, which at a saddle can be a mere contact. Energies count from the surface before the step, with any arriving gas far away. An imaginary wavenumber is from DFT's curvature along a direction that the optimiser's model gave, so its size is roughly a lower limit. Stiff vibrations are the harmonic ones above 1300 cm⁻¹, of the atoms around the reacting bonds alone. A slab's gap and edges are those of the whole thin slab at its k-points, surface states and underside included, so they aren't the material's own. Where a molecule has no bound empty level, its LUMO is a state of its box. The dipole is the whole cell's, and is positive where its positive end is on top. Bader's charges are from VASP's smooth valence density, in basins that critic2 found, and in tests lay up to 0.23 e from those of our DFT code (about 6% of Si's, and 10% of H's). ", "in_order": [{"state": "the surface before the step", "is": "a minimum", "lengths_Å": {"O114–H116": 0.98}, "stiff_vibrations_per_cm": [3457], "bonded_neighbours_Å": {"O114": "H116 0.98, Ta110 1.88", "H116": "O114 0.98"}, "bader_charges_e": {"O114": -1.24, "H116": 0.69}, "gap_eV": {"r²SCAN+rVV10": 5.74, "HSE06-D3(BJ)": 6.96}, "band_edges_from_the_vacuum_eV": {"r²SCAN+rVV10": {"highest_filled": -7.53, "lowest_empty": -1.79}, "HSE06-D3(BJ)": {"highest_filled": -8.42, "lowest_empty": -1.46}}, "dipole_e_Å": 0.16}, {"state": "the arriving gas", "is": "a molecule of SiCl₄", "lengths_Å": {"Si121–Cl122": 2.02}, "bonded_neighbours_Å": {"Si121": "Cl123 2.02, Cl125 2.02, Cl124 2.02, Cl122 2.02", "Cl122": "Si121 2.02"}, "bader_charges_e": {"Si121": 2.91, "Cl122": -0.73}, "homo_lumo_gap_eV": {"r²SCAN+rVV10": 7.12, "HSE06-D3(BJ)": 7.92}}, {"state": "the adsorbed complex", "is": "a minimum off the path, the lowest that was found with the gas whole, which may lie at another site", "energy_eV": -0.61, "lengths_Å": {"Si121–Cl122": 2.17, "Si121–O111": 1.8, "Si121–O119": 1.85}, "stiff_vibrations_per_cm": [3243], "bonded_neighbours_Å": {"O111": "H113 0.99, Si121 1.80, Ta110 2.07", "O119": "H120 0.96, Si121 1.85, Ta110 2.10", "Si121": "O111 1.80, O119 1.85, Cl125 2.11, Cl122 2.17, Cl123 2.23, Cl124 2.32", "Cl122": "Si121 2.17"}, "bader_charges_e": {"O111": -1.43, "O119": -1.4, "Si121": 2.97, "Cl122": -0.73, "sum over the atoms from the gas": 0.04}, "gap_eV": {"r²SCAN+rVV10": 3.86, "HSE06-D3(BJ)": 4.84}, "dipole_e_Å": -0.86, "other_bonds_since_the_reactants": "O111–Si121 and O119–Si121 formed"}, {"state": "the path's start", "is": "a minimum", "energy_eV": -0.52, "lengths_Å": {"H116–Cl122": 3.36, "Si121–O114": 3.71, "O114–H116": 0.98, "Si121–Cl122": 2.01}}, {"state": "saddle 1", "is": "a saddle", "energy_eV": -0.03, "lengths_Å": {"H116–Cl122": 2.6, "Si121–O114": 2.29, "O114–H116": 0.98, "Si121–Cl122": 2.03}, "angles_deg": {"O114–H116–Cl122": 96, "Si121–Cl122–H116": 72, "H116–O114–Si121": 108, "Cl122–Si121–O114": 83}, "stiff_vibrations_per_cm": [3537], "bonded_neighbours_Å": {"O114": "H116 0.98, Ta110 2.02", "H116": "O114 0.98", "Si121": "Cl122 2.03, Cl125 2.04, Cl123 2.07, Cl124 2.12", "Cl122": "Si121 2.03"}, "bader_charges_e": {"O114": -1.32, "H116": 0.68, "Si121": 2.87, "Cl122": -0.71}, "gap_eV": {"r²SCAN+rVV10": 5.02, "HSE06-D3(BJ)": 6.03}, "dipole_e_Å": -0.04}, {"state": "intermediate 1", "is": "a minimum", "energy_eV": -0.18, "lengths_Å": {"H116–Cl122": 2.49, "Si121–O114": 1.83, "O114–H116": 0.98, "Si121–Cl122": 2.08}}, {"state": "intermediate 2", "is": "a minimum", "energy_eV": -0.37, "lengths_Å": {"H116–Cl122": 2.68, "Si121–O114": 1.71, "O114–H116": 1.01, "Si121–Cl122": 2.31}}, {"state": "saddle 2", "is": "a saddle", "energy_eV": -0.32, "lengths_Å": {"H116–Cl122": 2.71, "Si121–O114": 1.68, "O114–H116": 1.01, "Si121–Cl122": 2.68}, "angles_deg": {"O114–H116–Cl122": 92, "Si121–Cl122–H116": 50, "H116–O114–Si121": 112, "Cl122–Si121–O114": 81}, "stiff_vibrations_per_cm": [2844], "bonded_neighbours_Å": {"O114": "H116 1.01, Si121 1.68, Ta110 2.26", "H116": "O114 1.01", "Si121": "O114 1.68, Cl125 2.03, Cl124 2.03, Cl123 2.14, Cl122 2.68", "Cl122": "Si121 2.68"}, "bader_charges_e": {"O114": -1.49, "H116": 0.7, "Si121": 2.93, "Cl122": -0.71}, "gap_eV": {"r²SCAN+rVV10": 4.0, "HSE06-D3(BJ)": 4.93}, "dipole_e_Å": -0.27, "other_bonds_since_the_reactants": "Ta110–O114 lengthened by over a fifth"}, {"state": "intermediate 3", "is": "a minimum", "energy_eV": -1.19, "lengths_Å": {"H116–Cl122": 3.22, "Si121–O114": 1.65, "O114–H116": 1.03, "Si121–Cl122": 4.7}, "other_bonds_since_the_reactants": "Ta110–O114 lengthened by over a fifth"}, {"state": "intermediate 4", "is": "a minimum", "energy_eV": -1.34, "lengths_Å": {"H116–Cl122": 3.26, "Si121–O114": 1.66, "O114–H116": 1.02, "Si121–Cl122": 4.82}, "stiff_vibrations_per_cm": [2688], "bonded_neighbours_Å": {"O114": "H116 1.02, Si121 1.66, Ta110 2.30", "H116": "O114 1.02", "Si121": "O114 1.66, Cl124 2.01, Cl125 2.01, Cl123 2.02", "Cl122": "none"}, "bader_charges_e": {"O114": -1.49, "H116": 0.69, "Si121": 2.99, "Cl122": -0.72}, "gap_eV": {"r²SCAN+rVV10": 4.53, "HSE06-D3(BJ)": 5.5}, "dipole_e_Å": -0.09, "other_bonds_since_the_reactants": "Ta110–O114 lengthened by over a fifth"}, {"state": "saddle 3", "is": "a saddle", "energy_eV": -0.79, "lengths_Å": {"H116–Cl122": 1.45, "Si121–O114": 1.62, "O114–H116": 1.36, "Si121–Cl122": 3.84}, "angles_deg": {"O114–H116–Cl122": 173, "Si121–Cl122–H116": 19, "H116–O114–Si121": 115, "Cl122–Si121–O114": 40}, "imaginary_wavenumber_per_cm": 238, "bonded_neighbours_Å": {"O114": "Si121 1.62, Ta110 2.12", "H116": "Cl122 1.45", "Si121": "O114 1.62, Cl125 2.02, Cl123 2.03, Cl124 2.04", "Cl122": "H116 1.45"}, "bader_charges_e": {"O114": -1.44, "H116": 0.5, "Si121": 2.99, "Cl122": -0.57}, "gap_eV": {"r²SCAN+rVV10": 5.24, "HSE06-D3(BJ)": 6.49}, "dipole_e_Å": 0.0}, {"state": "the path's end", "is": "a minimum", "energy_eV": -0.8, "lengths_Å": {"H116–Cl122": 1.35, "Si121–O114": 1.61, "O114–H116": 1.63, "Si121–Cl122": 3.94}, "stiff_vibrations_per_cm": [2078], "bonded_neighbours_Å": {"O114": "Si121 1.61, Ta110 2.07", "H116": "Cl122 1.35", "Si121": "O114 1.61, Cl125 2.03, Cl123 2.03, Cl124 2.04", "Cl122": "H116 1.35"}, "bader_charges_e": {"O114": -1.46, "H116": 0.43, "Si121": 2.99, "Cl122": -0.46}, "gap_eV": {"r²SCAN+rVV10": 5.35, "HSE06-D3(BJ)": 6.6}, "dipole_e_Å": 0.01}, {"state": "the surface after the step", "is": "a minimum", "lengths_Å": {"Si121–O114": 1.6}, "bonded_neighbours_Å": {"O114": "Si121 1.60, Ta110 2.02", "Si121": "O114 1.60, Cl123 2.03, Cl125 2.03, Cl124 2.04"}, "bader_charges_e": {"O114": -1.47, "Si121": 2.99}, "gap_eV": {"r²SCAN+rVV10": 5.48, "HSE06-D3(BJ)": 6.64}, "band_edges_from_the_vacuum_eV": {"r²SCAN+rVV10": {"highest_filled": -8.04, "lowest_empty": -2.56}, "HSE06-D3(BJ)": {"highest_filled": -8.88, "lowest_empty": -2.24}}, "dipole_e_Å": -0.02}, {"state": "the leaving gas", "is": "a molecule of HCl", "lengths_Å": {"H116–Cl122": 1.28}, "stiff_vibrations_per_cm": [2975], "bonded_neighbours_Å": {"H116": "Cl122 1.28", "Cl122": "H116 1.28"}, "bader_charges_e": {"H116": 0.3, "Cl122": -0.3}, "homo_lumo_gap_eV": {"r²SCAN+rVV10": 7.79, "HSE06-D3(BJ)": 8.3}}]}, "structures": {"about": "Positions in Å of the reacting groups and the atoms that hold them, with the vacuum along +z. The slab is periodic in its plane, so two bonded atoms may be printed a cell apart. The minima and saddles are r²SCAN+rVV10's.", "the path's start": "Ta110 2.60 11.22 15.51; O114 3.20 9.45 15.27; H116 3.91 8.93 14.84; Si121 1.21 6.67 16.72; Cl122 2.55 5.91 15.42; Cl123 -0.05 7.99 15.81; Cl124 0.12 5.18 17.53; Cl125 2.18 7.67 18.20", "saddle 1": "Ta110 2.64 11.35 15.47; O114 2.93 9.35 15.40; H116 3.68 8.94 14.92; Si121 1.70 7.68 16.37; Cl122 2.97 6.47 15.34; Cl123 0.15 8.63 15.39; Cl124 0.50 6.15 17.21; Cl125 2.40 8.51 18.10", "saddle 2": "Ta110 2.70 11.29 15.47; O114 2.85 9.06 15.12; H116 3.61 8.81 14.50; Si121 2.52 7.85 16.23; Cl122 5.17 8.02 16.57; Cl123 0.40 7.93 15.96; Cl124 2.87 5.97 15.54; Cl125 2.51 8.21 18.23", "saddle 3": "Ta110 2.72 11.62 15.50; O114 3.19 9.56 15.67; H116 4.51 9.45 15.98; Si121 2.25 8.36 16.23; Cl122 5.92 9.51 16.33; Cl123 0.35 8.53 15.54; Cl124 3.02 6.58 15.61; Cl125 2.24 8.38 18.25", "the path's end": "Ta110 2.69 11.59 15.51; O114 3.13 9.57 15.67; H116 4.70 9.40 16.11; Si121 2.21 8.37 16.23; Cl122 5.99 9.46 16.46; Cl123 0.30 8.51 15.57; Cl124 2.99 6.59 15.60; Cl125 2.22 8.37 18.25"}, "run_times": ["search for the lowest product with the learned potential PET-MAD and D3(BJ), 6 runs (118 to 125 atoms): 311 to 612 s each on 16 vCPUs (AMD EPYC, Intel Xeon).", "first guesses at the step's saddles with the learned potential PET-MAD and D3(BJ), 6 runs (118 to 125 atoms): 310 to 656 s each on 16 vCPUs (AMD EPYC, Intel Xeon).", "relaxations with a learned potential, and not DFT, 7 runs (116 to 125 atoms): 15 to 85 s each on one shared H100.", "checks of the proposed structures with the learned potential PET-MAD and D3(BJ), 7 runs (118 to 125 atoms): 32 to 216 s each on 8 vCPUs (AMD EPYC, Intel Xeon).", "r²SCAN+rVV10 relaxation in VASP, with the learned potential PET-MAD choosing the steps (112 atoms): 765 s on 16 vCPUs (AMD EPYC).", "r²SCAN+rVV10 single point in VASP, after a rough start in RPBE, 44 runs (112 to 125 atoms): 269 to 1,278 s each on 32 vCPUs (AMD EPYC, Intel Xeon).", "r²SCAN+rVV10 relaxation of a molecule in VASP, with the learned potential PET-MAD choosing the steps, 4 runs (2 to 6 atoms): 57 to 480 s each on 8 vCPUs (AMD EPYC, Intel Xeon).", "r²SCAN+rVV10 single point of a molecule in VASP, after a rough start in RPBE, 4 runs (2 to 6 atoms): 86 to 684 s each on 8 vCPUs (AMD EPYC, Intel Xeon).", "r²SCAN+rVV10 relaxation in VASP, with the learned potential PET-MAD choosing the steps, 34 runs (116 to 125 atoms): 262 to 3,322 s each on 32 vCPUs (AMD EPYC, Intel Xeon).", "search for the step's paths with the learned potential PET-MAD and D3(BJ) (125 atoms): 5,738 s on 16 vCPUs (AMD EPYC).", "searches for saddles and their ends with a learned potential, and not DFT, 3 runs (125 atoms): 38 to 404 s each on one shared H100.", "turning groups about their bonds, with no energies: 3 s on 4 vCPUs (AMD EPYC).", "r²SCAN+rVV10 search for saddles and their ends in VASP, with the learned potential PET-MAD choosing the steps (125 atoms): 21,985 s on 32 vCPUs (AMD EPYC).", "rev-vdW-DF2 single point in VASP, after a rough start in RPBE, 9 runs (120 to 125 atoms): 616 to 964 s each on 16 vCPUs (AMD EPYC, Intel Xeon).", "RPBE single point in VASP, after a rough start in RPBE, 9 runs (120 to 125 atoms): 421 to 716 s each on 16 vCPUs (AMD EPYC, Intel Xeon).", "HSE06-D3(BJ) single point in VASP, after a rough start in RPBE, 9 runs (120 to 125 atoms): 499 to 3,512 s each on 32 vCPUs (AMD EPYC, Intel Xeon).", "rev-vdW-DF2 single point of a molecule in VASP, after a rough start in RPBE, 2 runs (2 to 5 atoms): 49 to 53 s each on 8 vCPUs (AMD EPYC).", "RPBE single point of a molecule in VASP, after a rough start in RPBE, 2 runs (2 to 5 atoms): 23 to 26 s each on 8 vCPUs (AMD EPYC, Intel Xeon).", "HSE06-D3(BJ) single point of a molecule in VASP, after a rough start in RPBE, 2 runs (2 to 5 atoms): 31 to 42 s each on 8 vCPUs (AMD EPYC).", "r²SCAN+rVV10 force constants by finite differences in VASP, 8 runs (120 to 125 atoms): 2,660 to 7,742 s each on 32 vCPUs (AMD EPYC, Intel Xeon).", "r²SCAN+rVV10 force constants by finite differences in VASP, 2 runs (2 to 5 atoms): 359 to 1,068 s each on 8 vCPUs (AMD EPYC, Intel Xeon)."]}